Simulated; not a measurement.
{"material": "amorphous SiO₂/largely crystalline HfO₂ with an oxide layer of 75% Mg and 25% V", "family": "dipole layers between amorphous silica and largely crystalline hafnia", "design": {"dopant": "V", "codopant": "Mg", "share": 75}, "added_cations_1e14_per_cm2": {"Mg": 5.44, "V": 1.81}, "method": "Learned potentials made this structure. NEP89 quenched the two films, and PET-MAD relaxed them, and then, with every mass set to 25 u, melted the middle of the stack at 5000 K, held it at 3200 K for 4.5 ps, cooled it to 1400 K in 9 ps and then to 100 K, and relaxed it. r²SCAN at 500 eV (PAW, Γ point, dipole correction) then relaxed it for up to 12 steps, towards 0.12 eV/Å. Atoms tagged 0 stayed where the potentials put them, and those tagged 2 moved as one body. The undoped stacks' and crystalline oxides' values were calculated beforehand in the DFT code, with the same PAW files. A threshold shift is the vacuum step of a blank, which is the same stack with a layer of HfO₂, less this stack's.", "check_against_measurements": "This method missed its check: for six elements, differences between mean shifts were 0.32 V off, where 0.25 was allowed and predicting no change gives 0.44. That supports a large change's direction, and not its size. The other quantities are unchecked. No measured shift was compared for V.", "limits": "There is no silicon channel, gate metal or fixed charge, and the layer was put at the interface by hand. The potentials have no explicit long-range electrostatics. PET-MAD's energies favour large dipoles more than r²SCAN's do, so it probably exaggerates differences between layers. The slab's free faces can set its gap. The melt's height is fixed by an assumed volume for each oxide, which the added thickness mostly repeats.", "note": "This is one small glass. Its step scatters from glass to glass by 0.6 to 1.2 V, depending on the layer, so only the mean of many is a prediction. A state's shares are as the DFT code divides it among the atoms, and another division would give other shares.", "zero_of_the_shifts": "The blank only adds HfO₂ to HfO₂, which should shift nothing, yet its vacuum step lies 0.26 ± 0.05 V from that of the stack with no layer, for an unknown cause. So the zero of these shifts is unsure by about that much, and those from the blank were mostly more negative than the measured ones.", "threshold_shift_of_all_cells_V": {"mean": -0.298, "standard_error": 0.081, "cells": 127, "mean_from_the_stack_with_no_layer": -0.029}, "r2SCAN": {"vacuum_step_hafnia_less_silica_eV": -2.148, "slab_gap_eV": 2.212, "highest_filled_state_shares": {"O": 0.94, "Si": 0.04, "Hf": 0.0, "Mg": 0.02, "V": 0.0}, "lowest_empty_state_shares": {"O": 0.27, "Si": 0.01, "Hf": 0.04, "Mg": 0.01, "V": 0.67}, "threshold_shift_V": 1.141, "largest_force_left_eV_per_angstrom": 0.09, "dopants": {"Mg": {"effective_coordination_number": 4.26, "oxygen_bond_angstrom": 2.014, "share_of_its_oxygens_on_Si": 0.39, "share_of_its_oxygens_on_Hf": 0.57}, "V": {"effective_coordination_number": 3.85, "oxygen_bond_angstrom": 1.708, "share_of_its_oxygens_on_Si": 0.12, "share_of_its_oxygens_on_Hf": 0.62}}, "Si_O_Si_bridges": 44, "oxygens_on_one_Si": 8, "O_O_bonds": 0}, "structure_from_the_learned_potentials": {"cell_angstrom": [10.5, 10.5, 29.0], "elements": "O Si O Si O O O O O O Si O Si O O O O Si O Si O O O Si O O Si O O O O Si Si Si O O Si O Si O O O O O O O Si Si Si O Si O Si Si O Si O O O O Si O Si Si O O O O O O Si O O Hf O O Hf Hf Hf Hf O Hf O O Hf O Hf Hf Hf Hf O Hf O O O Hf O O Hf Hf O O O O O O O O O O O Hf Hf O O O O O Hf O Hf Hf O Hf Hf O O O Hf O O O O O O O Hf O O O O O O O O O O O Mg V O O Mg O O O Mg V Mg O Mg Mg O", "tags": "0111001110100100101001000110011000001110001100011101000001111011111110112112122221121222211112211221122221221212112122212112111222211211111212111111111111111111111", "positions_angstrom": [[3.092, 1.121, 7.791], [1.489, 9.422, 10.909], [5.067, 5.917, 10.318], [6.346, 1.154, 11.434], [2.183, 6.984, 5.999], [3.866, 6.94, 8.04], [1.814, 2.161, 9.876], [0.978, 7.919, 10.72], [2.735, 1.495, 12.341], [9.058, 6.115, 8.709], [3.74, 0.259, 12.298], [5.565, 9.463, 7.632], [1.804, 0.98, 8.756], [0.08, 5.521, 10.661], [3.583, 2.873, 5.976], [0.832, 9.074, 6.638], [9.174, 1.761, 10.559], [8.568, 6.41, 7.198], [1.968, 10.059, 9.519], [7.041, 9.083, 8.194], [3.903, 4.361, 8.274], [8.819, 6.972, 11.912], [1.005, 6.893, 8.311], [4.42, 4.039, 6.759], [9.868, 6.897, 6.309], [6.105, 5.021, 12.502], [7.924, 0.249, 13.743], [9.535, 0.22, 5.63], [8.294, 2.97, 8.259], [0.472, 2.52, 12.125], [4.832, 0.695, 11.191], [8.001, 0.454, 6.162], [0.483, 0.132, 6.364], [3.167, 1.306, 6.185], [6.786, 10.088, 5.425], [8.024, 4.979, 6.576], [2.344, 5.006, 12.969], [3.544, 6.139, 12.648], [7.292, 4.019, 12.036], [7.524, 7.674, 7.44], [7.779, 2.079, 5.984], [0.487, 0.898, 7.811], [7.244, 8.754, 9.761], [5.909, 3.357, 15.955], [7.997, 10.326, 7.692], [5.934, 3.531, 6.966], [3.774, 6.914, 6.396], [8.008, 2.556, 9.751], [1.931, 2.56, 11.445], [2.824, 9.417, 11.892], [7.532, 3.424, 6.908], [6.732, 2.492, 12.361], [3.947, 5.738, 9.147], [5.308, 9.598, 6.035], [4.627, 8.132, 5.684], [0.841, 7.464, 6.787], [4.285, 0.281, 5.618], [6.79, 1.494, 9.926], [7.102, 10.462, 12.318], [0.307, 10.37, 11.498], [10.024, 1.256, 11.836], [4.343, 5.45, 5.931], [1.099, 6.518, 9.858], [5.065, 6.162, 11.948], [7.541, 3.965, 10.439], [2.797, 4.242, 14.301], [2.538, 4.006, 11.702], [2.572, 5.891, 9.995], [9.27, 0.985, 13.24], [1.712, 0.873, 5.553], [9.834, 5.671, 12.124], [8.769, 4.477, 12.6], [3.68, 3.116, 21.569], [8.58, 8.144, 16.132], [8.741, 9.798, 17.316], [8.88, 8.363, 23.523], [1.471, 8.855, 18.132], [10.177, 3.112, 23.151], [2.266, 8.364, 22.05], [4.929, 3.112, 23.153], [6.4, 10.112, 21.761], [10.018, 4.638, 16.949], [8.706, 3.849, 15.599], [8.929, 6.611, 21.566], [8.675, 9.895, 19.346], [8.88, 1.365, 23.523], [10.177, 6.611, 23.151], [10.178, 10.111, 23.152], [7.514, 1.362, 22.048], [3.925, 3.881, 15.899], [0.373, 8.188, 16.419], [3.892, 3.482, 19.489], [3.58, 1.653, 15.995], [8.929, 10.111, 21.566], [3.631, 8.365, 23.527], [4.863, 7.601, 16.773], [4.047, 8.58, 15.382], [3.63, 4.869, 23.527], [2.264, 4.865, 22.052], [3.313, 6.626, 19.399], [4.49, 5.706, 16.279], [0.821, 4.862, 23.574], [3.63, 1.365, 23.526], [8.88, 4.864, 23.524], [1.152, 6.614, 21.762], [5.55, 7.604, 12.46], [8.93, 3.112, 21.565], [6.074, 8.361, 23.571], [9.74, 1.168, 19.388], [6.402, 3.112, 21.762], [2.7, 7.299, 17.634], [4.928, 10.111, 23.152], [2.549, 1.397, 17.674], [9.031, 6.404, 17.428], [6.073, 1.362, 23.574], [10.23, 8.375, 19.196], [1.151, 3.112, 21.764], [1.152, 10.114, 21.763], [7.515, 4.862, 22.048], [7.006, 0.423, 19.577], [2.264, 1.364, 22.052], [9.216, 6.519, 19.474], [10.252, 4.793, 19.073], [7.514, 8.363, 22.048], [5.169, 10.226, 18.956], [4.882, 5.181, 19.353], [4.523, 1.672, 18.885], [3.68, 10.113, 21.568], [4.928, 6.611, 23.152], [6.4, 6.612, 21.761], [3.68, 6.615, 21.567], [7.689, 5.27, 19.929], [3.136, 10.079, 18.357], [0.822, 8.362, 23.575], [0.32, 2.812, 17.578], [3.029, 3.563, 17.665], [0.196, 2.856, 19.663], [7.96, 2.06, 17.298], [5.567, 9.892, 17.146], [0.822, 1.362, 23.575], [7.68, 8.11, 19.882], [6.073, 4.861, 23.573], [4.976, 7.89, 18.974], [0.994, 0.185, 17.258], [2.24, 8.2, 19.993], [1.799, 7.691, 14.128], [7.229, 1.21, 14.831], [4.462, 10.318, 13.611], [8.324, 7.189, 9.997], [0.674, 7.047, 15.142], [0.965, 5.497, 15.99], [8.076, 9.237, 14.289], [6.268, 6.559, 19.672], [6.797, 7.489, 16.338], [2.017, 1.997, 19.728], [0.745, 5.524, 13.065], [3.716, 8.22, 13.52], [7.448, 2.674, 15.879], [7.381, 8.265, 12.597], [9.54, 7.015, 14.628], [4.591, 10.497, 15.523], [9.772, 1.084, 17.304], [2.354, 4.849, 19.983]]}, "structure_after_r2SCAN": {"cell_angstrom": [10.5, 10.5, 29.0], "elements": "O Si O Si O O O O O O Si O Si O O O O Si O Si O O O Si O O Si O O O O Si Si Si O O Si O Si O O O O O O O Si Si Si O Si O Si Si O Si O O O O Si O Si Si O O O O O O Si O O Hf O O Hf Hf Hf Hf O Hf O O Hf O Hf Hf Hf Hf O Hf O O O Hf O O Hf Hf O O O O O O O O O O O Hf Hf O O O O O Hf O Hf Hf O Hf Hf O O O Hf O O O O O O O Hf O O O O O O O O O O O Mg V O O Mg O O O Mg V Mg O Mg Mg O", "tags": "0111001110100100101001000110011000001110001100011101000001111011111110112112122221121222211112211221122221221212112122212112111222211211111212111111111111111111111", "positions_angstrom": [[3.092, 1.121, 7.791], [1.448, 9.382, 10.884], [5.033, 5.93, 10.346], [6.339, 1.041, 11.41], [2.183, 6.984, 5.999], [3.866, 6.94, 8.04], [1.793, 2.148, 9.885], [0.931, 7.879, 10.711], [2.787, 1.446, 12.304], [9.058, 6.115, 8.709], [3.727, 0.158, 12.299], [5.565, 9.463, 7.632], [1.804, 0.98, 8.756], [0.056, 5.461, 10.635], [3.583, 2.873, 5.976], [0.832, 9.074, 6.638], [9.158, 1.792, 10.592], [8.568, 6.41, 7.198], [1.968, 10.052, 9.521], [7.041, 9.083, 8.194], [3.903, 4.361, 8.274], [8.755, 6.891, 11.892], [1.005, 6.893, 8.311], [4.42, 4.039, 6.759], [9.868, 6.897, 6.309], [5.996, 4.917, 12.504], [7.893, 0.19, 13.747], [9.535, 0.22, 5.63], [8.294, 2.97, 8.259], [0.49, 2.435, 12.184], [4.844, 0.518, 11.191], [8.001, 0.454, 6.162], [0.483, 0.132, 6.364], [3.167, 1.306, 6.185], [6.786, 10.088, 5.425], [8.024, 4.979, 6.576], [2.239, 4.965, 12.982], [3.45, 6.107, 12.679], [7.194, 3.938, 12.008], [7.524, 7.674, 7.44], [7.779, 2.079, 5.984], [0.487, 0.898, 7.811], [7.222, 8.761, 9.757], [5.6, 3.2, 15.888], [7.997, 10.326, 7.692], [5.934, 3.531, 6.966], [3.774, 6.914, 6.396], [7.973, 2.516, 9.74], [1.927, 2.507, 11.463], [2.76, 9.346, 11.9], [7.532, 3.424, 6.908], [6.666, 2.397, 12.332], [3.947, 5.738, 9.147], [5.308, 9.598, 6.035], [4.627, 8.132, 5.684], [0.841, 7.464, 6.787], [4.285, 0.281, 5.618], [6.801, 1.396, 9.907], [7.092, 10.373, 12.325], [0.262, 10.329, 11.46], [10.004, 1.216, 11.845], [4.343, 5.45, 5.931], [1.071, 6.479, 9.847], [4.991, 6.108, 11.987], [7.408, 3.902, 10.406], [2.644, 4.234, 14.347], [2.512, 3.963, 11.733], [2.554, 5.861, 9.983], [9.248, 0.899, 13.241], [1.712, 0.873, 5.553], [9.762, 5.583, 12.074], [8.686, 4.392, 12.537], [3.285, 3.002, 21.645], [8.315, 8.063, 16.183], [8.412, 9.694, 17.406], [8.486, 8.248, 23.6], [1.134, 8.758, 18.222], [9.783, 2.997, 23.228], [1.871, 8.249, 22.127], [4.535, 2.997, 23.229], [6.006, 9.997, 21.837], [9.692, 4.581, 17.026], [8.395, 3.817, 15.663], [8.535, 6.496, 21.642], [8.334, 9.794, 19.433], [8.485, 1.25, 23.599], [9.782, 6.496, 23.227], [9.784, 9.996, 23.228], [7.12, 1.247, 22.124], [3.648, 3.777, 15.986], [0.082, 8.102, 16.49], [3.52, 3.362, 19.576], [3.252, 1.533, 16.063], [8.535, 9.996, 21.642], [3.237, 8.25, 23.603], [4.581, 7.508, 16.837], [3.747, 8.462, 15.433], [3.236, 4.754, 23.604], [1.87, 4.75, 22.128], [2.955, 6.504, 19.454], [4.235, 5.571, 16.488], [0.427, 4.747, 23.65], [3.236, 1.25, 23.602], [8.486, 4.749, 23.6], [0.758, 6.499, 21.839], [5.499, 7.523, 12.544], [8.536, 2.998, 21.641], [5.679, 8.246, 23.648], [9.391, 1.07, 19.47], [6.008, 2.997, 21.839], [2.352, 7.206, 17.704], [4.534, 9.996, 23.229], [2.236, 1.281, 17.747], [8.695, 6.341, 17.5], [5.678, 1.247, 23.65], [9.877, 8.278, 19.301], [0.757, 2.998, 21.84], [0.757, 9.999, 21.84], [7.121, 4.747, 22.124], [6.662, 0.327, 19.677], [1.87, 1.249, 22.128], [8.841, 6.428, 19.549], [9.878, 4.715, 19.159], [7.12, 8.248, 22.124], [4.842, 10.118, 19.028], [4.518, 5.053, 19.501], [4.184, 1.552, 18.984], [3.285, 9.998, 21.644], [4.534, 6.496, 23.228], [6.006, 6.497, 21.837], [3.286, 6.5, 21.644], [7.321, 5.161, 20.0], [2.808, 9.959, 18.437], [0.428, 8.248, 23.652], [-0.059, 2.742, 17.652], [2.716, 3.437, 17.738], [-0.161, 2.771, 19.715], [7.624, 1.999, 17.362], [5.236, 9.805, 17.22], [0.428, 1.247, 23.652], [7.303, 8.009, 19.957], [5.678, 4.746, 23.65], [4.636, 7.769, 19.026], [0.654, 0.096, 17.36], [1.88, 8.068, 20.069], [1.564, 7.573, 14.199], [7.226, 1.178, 14.827], [4.368, 10.209, 13.658], [8.256, 7.169, 9.986], [0.435, 6.948, 15.224], [0.675, 5.386, 16.078], [7.999, 9.187, 14.34], [5.9, 6.434, 19.757], [6.505, 7.458, 16.332], [1.658, 1.904, 19.785], [0.638, 5.448, 13.046], [3.535, 8.126, 13.544], [7.183, 2.602, 15.913], [7.348, 8.15, 12.678], [9.309, 6.91, 14.684], [4.272, 10.388, 15.578], [9.427, 0.989, 17.381], [1.969, 4.738, 20.053]]}, "run_times": ["melt and quench of 2 cells with the learned potential PET-MAD, 64 runs (163 atoms): 3,228 to 6,364 s each on 4 vCPUs (AMD EPYC, Intel Xeon).", "r²SCAN relaxation, 128 runs (163 atoms): 107 to 753 s each on 16 vCPUs (AMD EPYC, Intel Xeon).", "HSE06 single point, 4 runs (163 atoms): 547 to 902 s each on 16 vCPUs (AMD EPYC, Intel Xeon)."]}